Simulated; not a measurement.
{"formula": "Bi2SnO5", "space_group": "Pnma", "property": "phonon spectrum", "method": {"name": "harmonic phonons by finite displacements in r²SCAN", "program": "Our DFT code for the forces and phonopy 4.13 for the interpolation, with our own scripts for the force constants and sums", "known_error": "In our tests of r²SCAN, 11 of 136 crystals with a measured structure had an imaginary mode, and in 7 crystals whose lowest mode was at 20i to 73i cm⁻¹, VASP's lay within 9 cm⁻¹ of it."}, "notes": ["The force constants are from frozen waves at 8 distinct wavevectors, on a superlattice that is at least 7 Å across.", "The LO–TO splitting is from Born charges and ε∞ found by perturbation theory in our DFT code with r²SCAN.", "The zone's boundary is listed only where a wave doubles the cell.", "The dispersion's lines are in the reciprocal axes of the conventional cell, and run from Γ up to the wave that doubles the primitive cell. A point with * is interpolated, which is least sure for the lowest branches, and can make a real mode imaginary. At ζ = 0 the longitudinal modes have their shift for that direction. On a superlattice under 10 Å across, a low mode with * can be off by half or more, as one was in our test of HfVGe. Only the lowest and the highest modes are listed, and … stands for the rest.", "A negative frequency is an imaginary one.", "Wavevectors q are in the reciprocal axes of the conventional cell.", "The vibrations are calculated without spin–orbit coupling, which can shift them with such heavy atoms.", "The remaining notes are on the crystal's structure and ground state.", "The gap in r²SCAN is typically 20 to 30% too narrow, by our tests.", "With spin–orbit coupling a gap in r²SCAN is usually too narrow, so it needn't be nearer the real one than the gap without."], "caution": "Some of these results are doubtful; see the notes after them.", "structure": {"cell": {"a": 8.05, "b": 3.823, "c": 15.898}, "sites": [["Bi", "4c", 0.1333, 0.25, 0.079], ["Bi", "4c", 0.1758, 0.25, 0.7461], ["Sn", "4c", 0.0968, 0.25, 0.4261], ["O", "4c", 0.226, 0.25, 0.3159], ["O", "4c", 0.308, 0.25, 0.4972], ["O", "4c", 0.3749, 0.25, 0.1429], ["O", "4c", 0.3989, 0.25, 0.6717], ["O", "4c", 0.4351, 0.25, 0.9577]], "relaxed_in": "r²SCAN", "starting_structure": "a calculated one from the Alexandria database"}, "values": {"has_imaginary_modes": true, "most_imaginary_frequency_cm-1": -181, "most_imaginary_at": "q = (0, 1/2, 1/2)", "highest_frequency_cm-1": 823, "optical_frequencies_at_gamma_cm-1": [-73, -70, -67, -59, -28, -22, -22, -21, 40, 41, 56, 58, 58, 65, 68, 69, 73, 75, 102, 104, 114, 114, 117, 124, 125, 126, 126, 130, 141, 142, 142, 146, 148, 159, 166, 167, 174, 176, 200, 203, 208, 214, 219, 220, 223, 233, 235, 238, 251, 251, 256, 261, 264, 267, 295, 301, 305, 308, 314, 324, 326, 339, 347, 348, 350, 350, 351, 357, 390, 400, 403, 406, 447, 471, 473, 478, 504, 505, 522, 540, 550, 572, 576, 586, 596, 605, 610, 631, 638, 727, 727, 823, 823], "frequencies_at_zone_boundary_cm-1": {"q = (0, 1/2, 1/2)": [-181, -181, -166, -166, -51, -51, -41, -41, 55, 55, 59, 59, 63, 63, 68, 68, 80, 80, 81, 81, 90, 90, 92, 92, 110, 110, 127, 127, 132, 132, 140, 140, 150, 150, 158, 158, 168, 168, 190, 190, 200, 200, 217, 217, 231, 231, 235, 235, 242, 242, 247, 247, 253, 253, 270, 270, 284, 284, 320, 320, 342, 342, 348, 348, 351, 351, 355, 355, 379, 379, 382, 382, 414, 414, 419, 419, 447, 447, 482, 482, 493, 493, 505, 505, 516, 516, 517, 517, 543, 543, 552, 552, 794, 794, 794, 794], "q = (0, 1/2, 0)": [-179, -179, -169, -169, -52, -52, -37, -37, 55, 55, 59, 59, 63, 63, 70, 70, 79, 79, 81, 81, 90, 90, 90, 90, 109, 109, 126, 126, 130, 130, 148, 148, 151, 151, 153, 153, 169, 169, 189, 189, 200, 200, 215, 215, 232, 232, 237, 237, 239, 239, 247, 247, 261, 261, 268, 268, 284, 284, 319, 319, 341, 341, 349, 349, 351, 351, 355, 355, 379, 379, 382, 382, 415, 415, 419, 419, 447, 447, 482, 482, 492, 492, 507, 507, 514, 514, 518, 518, 543, 543, 552, 552, 794, 794, 794, 794], "q = (1/2, 1/2, 0)": [-176, -176, -176, -176, -56, -56, -56, -56, 56, 56, 56, 56, 68, 68, 68, 68, 72, 72, 72, 72, 92, 92, 92, 92, 122, 122, 122, 122, 145, 145, 145, 145, 157, 157, 157, 157, 171, 171, 171, 171, 193, 193, 193, 193, 242, 242, 242, 242, 255, 255, 255, 255, 266, 266, 266, 266, 299, 299, 299, 299, 345, 345, 345, 345, 360, 360, 360, 360, 384, 384, 384, 384, 419, 419, 419, 419, 461, 461, 461, 461, 478, 478, 478, 478, 534, 534, 534, 534, 548, 548, 548, 548, 794, 794, 794, 794], "q = (1/2, 1/2, 1/2)": [-176, -176, -176, -176, -55, -55, -55, -55, 56, 56, 56, 56, 68, 68, 68, 68, 73, 73, 73, 73, 90, 90, 90, 90, 125, 125, 125, 125, 144, 144, 144, 144, 156, 156, 156, 156, 172, 172, 172, 172, 194, 194, 194, 194, 236, 236, 236, 236, 255, 255, 255, 255, 272, 272, 272, 272, 298, 298, 298, 298, 345, 345, 345, 345, 360, 360, 360, 360, 384, 384, 384, 384, 419, 419, 419, 419, 461, 461, 461, 461, 479, 479, 479, 479, 534, 534, 534, 534, 548, 548, 548, 548, 794, 794, 794, 794], "q = (1/2, 0, 0)": [-87, -87, -60, -60, -24, -24, -21, -21, 29, 29, 34, 34, 40, 40, 50, 50, 62, 62, 70, 70, 98, 98, 101, 101, 118, 118, 126, 126, 135, 135, 145, 145, 148, 148, 154, 154, 156, 156, 171, 171, 184, 184, 204, 204, 208, 208, 215, 215, 232, 232, 246, 246, 260, 260, 275, 275, 302, 302, 317, 317, 321, 321, 329, 329, 348, 348, 350, 350, 355, 355, 374, 374, 396, 396, 438, 438, 472, 472, 478, 478, 524, 524, 553, 553, 577, 577, 600, 600, 627, 627, 637, 637, 727, 727, 823, 823], "q = (1/2, 0, 1/2)": [-87, -87, -60, -60, -23, -23, -22, -22, 26, 26, 38, 38, 40, 40, 49, 49, 62, 62, 69, 69, 98, 98, 102, 102, 120, 120, 126, 126, 130, 130, 152, 152, 153, 153, 153, 153, 160, 160, 169, 169, 172, 172, 200, 200, 216, 216, 218, 218, 228, 228, 250, 250, 258, 258, 275, 275, 301, 301, 319, 319, 319, 319, 333, 333, 348, 348, 348, 348, 350, 350, 373, 373, 396, 396, 450, 450, 460, 460, 481, 481, 526, 526, 551, 551, 580, 580, 599, 599, 627, 627, 637, 637, 727, 727, 823, 823], "q = (0, 0, 1/2)": [-72, -72, -63, -63, -22, -22, -22, -22, 20, 20, 35, 35, 43, 43, 55, 55, 63, 63, 67, 67, 89, 89, 113, 113, 117, 117, 122, 122, 134, 134, 142, 142, 146, 146, 150, 150, 161, 161, 163, 163, 199, 199, 205, 205, 219, 219, 221, 221, 231, 231, 246, 246, 257, 257, 266, 266, 285, 285, 312, 312, 325, 325, 330, 330, 346, 346, 347, 347, 351, 351, 380, 380, 407, 407, 429, 429, 476, 476, 505, 505, 528, 528, 550, 550, 578, 578, 597, 597, 611, 611, 635, 635, 727, 727, 823, 823]}, "dispersion_cm-1": {"(ζ, 0, 0)": {"ζ = 0": [-73, -70, -67, -59, -28, -22, -21, -21, 0, 0, 0, 40, 41, 56, 58, 59, 65, "…", 631, 636, 638, 727, 727, 823, 823], "ζ = 1/4*": [-85, -76, -63, -58, -24, -24, -21, -21, 20, 25, 26, 34, 39, 49, 55, "…", 633, 635, 638, 727, 727, 823, 823], "ζ = 5/12*": [-88, -84, -61, -59, -24, -24, -21, -21, 28, 30, 31, 36, 36, 42, 50, 51, "…", 630, 636, 637, 727, 727, 823, 823], "ζ = 1/2": [-87, -87, -60, -60, -24, -24, -21, -21, 29, 29, 34, 34, 39, 39, 50, 50, 62, 62, 70, 70, 98, 98, 101, 101, 118, 118, 127, 127, 135, 135, "…", 600, 600, 627, 627, 637, 637, 727, 727, 823, 823]}, "(0, ζ, 0)": {"ζ = 0": [-70, -67, -59, -44, -22, -21, -21, 0, 0, 0, 40, 41, 56, 58, 58, 65, 68, "…", 631, 638, 727, 762, 823, 823], "ζ = 1/4*": [33, 35, 46, 46, 46, 50, 50, 51, 52, 56, 59, 59, 63, 71, 71, "…", 587, 775, 779, 815, 816], "ζ = 1/2": [-179, -179, -169, -169, -52, -52, -37, -37, 55, 55, 59, 59, 63, 63, 71, 71, 79, 79, 81, 81, 90, 90, 90, 90, 109, 109, 126, 126, 130, 130, 148, 148, "…", 514, 514, 518, 518, 543, 543, 552, 552, 794, 794, 794, 794]}, "(0, 0, ζ)": {"ζ = 0": [-73, -70, -67, -59, -28, -22, -21, -21, 0, 0, 0, 40, 41, 56, 58, 58, 65, "…", 617, 631, 638, 727, 727, 823, 823], "ζ = 1/4*": [-73, -71, -65, -60, -25, -22, -22, -21, 10, 16, 22, 30, 50, 51, 55, "…", 615, 633, 638, 727, 727, 823, 823], "ζ = 1/2": [-72, -72, -63, -63, -22, -22, -22, -22, 20, 20, 35, 35, 43, 43, 55, 55, 63, 63, 67, 67, 89, 89, 113, 113, 117, 117, 122, 122, 134, 134, "…", 597, 597, 611, 611, 635, 635, 727, 727, 823, 823]}}, "density_of_states": {"bin_width_cm-1": 50, "percent_of_modes": [5, 13, 11, 10, 9, 9, 8, 6, 5, 5, 6, 4, 1, 0, 0, 2, 2], "percent_imaginary": 4.2}, "mean_frequency_cm-1": null, "zero_point_energy_meV_per_atom": null, "vibrational_entropy_J_per_K_mol_atoms": null, "isochoric_heat_capacity_J_per_K_mol_atoms": null}, "ground_state": {"method": "r²SCAN", "program": "our DFT code", "energy_above_hull_meV_per_atom": 87, "magnetic_order": "none"}, "notes_on_the_results": {"notes": ["There are imaginary modes at 8 of the 8 wavevectors that were calculated. The lowest calculated mode is 181i cm⁻¹ at q = (0, 1/2, 1/2). It has 95% of its kinetic energy on O. O moves furthest. So the crystal would distort at 0 K, unless zero-point motion prevents it. Heat can make such a structure stable, which harmonic phonons can't show.", "The optical frequencies at Γ are without the shift of the longitudinal modes, which takes none above the highest.", "The sums over the modes don't count as values, since they need every mode to be real. With every imaginary mode, which is 4.2% of all, taken as a real one of the same size, the sums over the zone give a mean frequency of 276 cm⁻¹, a zero-point energy of 51.3 meV per atom, and at 298 K an entropy of 27.9 and a heat capacity of 20.8 J/(K·mol of atoms). The lowest gap in the spectrum runs from 638 to 727 cm⁻¹.", "The remaining notes are on the crystal's structure and ground state.", "The ground state's band edges weren't searched for again with spin–orbit coupling, so its gap with that may be too wide."]}, "run_times": {"this_property": ["Our DFT code, r²SCAN single point, 129 runs: from 23 s (32 atoms, 64 k-points) to 2.3 min (64 atoms, 32 k-points) on 16 vCPUs (AMD EPYC), summing to 2.8 h.", "Our DFT code, r²SCAN DFPT permittivity and Born charges with their ground state (32 atoms, 36 k-points, further k-points of its own for the field's response): 63 s on 16 vCPUs (AMD EPYC).", "phonopy, phonon spectrum and thermal properties from given force constants (32 atoms): 6 s on 4 vCPUs (AMD EPYC).", "phonopy, phonon density of states from given force constants (32 atoms): 3 s on 4 vCPUs (AMD EPYC).", "phonopy, phonon dispersion from given force constants (32 atoms): 2 s on 4 vCPUs (AMD EPYC).", "Together these used 44 vCPU-hours."]}}